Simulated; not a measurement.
{"formula": "AgCuFeF6", "space_group": "C2/c", "property": "magnetic ordering temperature, exchange couplings and magnons", "method": {"name": "r²SCAN+U (U = 3 eV on Cu and 2.5 eV on Fe) fit to collinear orders' energies, with a classical Monte Carlo", "program": "The DFT code and UppASD 6.0.2", "known_error": "On oxides and fluorides with a U it was mostly too low, and came within a quarter of the measured ordering temperature for 7 of 9 in our first test but only 1 of 11 in a second, where it gave 0.1 to 2 times the measured one, and it was far too high for a ferromagnetic iodide."}, "notes": ["These values belong to the calculated collinear order, which may well not be the real one, and another order would have others.", "The couplings are from the energies of collinear orders, with the relaxed crystal held. 23 runs were made, in cells of up to 72 atoms. The k-meshes have 12 to 24 points.", "The Curie–Weiss temperature is much rougher than an ordering temperature, and can have the wrong sign where couplings compete.", "With a U the couplings and magnons may still be too strong. Classical spins order too low, which can hide that in the temperature.", "The remaining notes are on the crystal's structure and ground state.", "In our tests on five chlorides and bromides, the gap in r²SCAN with a U was up to 1.5 eV too narrow. We have tested no fluoride, whose gap may be several eV too narrow.", "r²SCAN+U can choose the wrong magnetic order, or give one to a crystal that really has none.", "Where Cu is beyond divalent, the gap and the moments can be false: r²SCAN with a U gave both to LaCuO₃, whose films are paramagnetic metals (Wang et al., arXiv:2504.07369, 2025).", "With a U, an order of the d orbitals can distort a crystal far more than it really does."], "caution": "Some of these results are doubtful; see the notes after them.", "values": {"neel_temperature_K": null}, "structure": {"cell": {"a": 5.205, "b": 9.325, "c": 10.17, "beta": 90.83}, "sites": [["Ag", "4a", 0, 0, 0], ["Cu", "4e", 0, 0.3299, 0.25], ["Fe", "4e", 0, 0.6628, 0.25], ["F", "8f", 0.1365, 0.4906, 0.6454], ["F", "8f", 0.1893, 0.1867, 0.6505], ["F", "8f", 0.1988, 0.1818, 0.1384]], "relaxed_in": "r²SCAN+U (U = 3 eV on Cu and 2.5 eV on Fe)", "starting_structure": "a calculated one from the Alexandria database"}, "ground_state": {"method": "r²SCAN+U", "program": "dft", "energy_above_hull_meV_per_atom": 40, "magnetic_order": "antiferromagnetic"}, "notes_on_the_results": {"notes": ["Without a U, this fit gave KCuF₃ five times its measured temperature, so with spins on Cu none of the figures below is given as a value.", "They are fitted to E = −Σ J e·e over pairs of unit vectors, so a positive J favours parallel spins. There are 16 couplings, out to 7.2 Å, which take in those of longer bonds. Of the couplings, 5 are too small to tell from none, and taken as none. The fit misses the energies by 0.05 meV per spin, where those energies span 7.1 meV per spin. The spins are Cu 1.0 and Fe 5.0 μB, by the orders' net moments.", "The chief couplings in meV, each with the first atom's number of such neighbours and how their spins lie: Cu–Fe +1.59 (2 at 3.03 Å, parallel), −3.76 (1 at 3.10 Å, opposed), −0.04 (2 at 6.06 Å, opposed), −0.06 (2 at 7.22 Å, parallel); Cu–Cu −0.10 (2 at 5.21 Å, parallel), −0.07 (2 at 5.87 Å, parallel); Fe–Fe −0.27 (2 at 5.21 Å, parallel), −0.11 (4 at 5.34 Å, opposed), −0.12 (2 at 5.91 Å, parallel), −0.36 (2 at 5.92 Å, opposed), −0.10 (2 at 5.97 Å, parallel).", "All of one atom's couplings add up to: Cu +6.57, Fe +7.07 meV. In such a sum each counts as positive where it favours this order. In the model, parallel spins lie 4.4 meV per spin above this order, with the structure held.", "Cooled in UppASD, the model ends in another collinear order, 0.05 meV per spin below this order. That gain is 1.4% of the cooled state's energy. In that state the Fe–Fe pairs at 5.92 Å that are opposed in this order have a mean cosine of +1.00, and the Cu–Fe pairs at 7.22 Å that are parallel in this order have a mean cosine of −1.00. The gain is under twice what the fit misses its own energies by, so it doesn't show which state is really lower.", "In a classical Monte Carlo (UppASD) the cooled state orders at 9.6 K, against 27 K in mean field. That state isn't the collinear order that was calculated. The order's stiffness depends on distant couplings, which stand in for all longer ones, so the Monte Carlo's figure is rough. The Curie–Weiss temperature is −9.1 K.", "With the same couplings, quantum spins that all had one S would have mean-field and Curie–Weiss temperatures (S + 1)/S times as large as these classical ones. But the model's moments differ in size, and if the real spins do too, no such factor holds.", "The remaining notes are on the crystal's structure and ground state.", "The crystal's relaxation began in space group P-31c with 18 atoms in the primitive cell, and didn't keep that symmetry."]}, "run_times": {"this_property": ["r²SCAN+U single point, 23 runs (spin-polarised): from 17 s (36 atoms, 24 k-points) to 74 s (72 atoms, 18 k-points) on 16 vCPUs (AMD EPYC), summing to 17 min.", "UppASD, classical Heisenberg Monte Carlo temperature scan with the model's ground state (8 spins and 60 couplings per cell, supercells of some thousands of spins): 59 s on 16 vCPUs (AMD EPYC).", "Together these used 4.7 vCPU-hours."]}}